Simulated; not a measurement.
{"series": "Light impurities in Ni₃Al, between the sites", "what_changes": "the guest", "about": "These values are gathered from the members' own records, and the series may have further members that aren't given here. A pair of members is compared in the methods that have both. The methods disagree on it if two put it in opposite orders, each by more than any stated margin, and it's otherwise too close to tell if one is within that margin. Signs are counted likewise. A percentage is null where the mean size is within the margin. Agreement between methods doesn't show that they're right.", "quantities": [{"quantity": "the static solution energy from the guest's element, in eV", "methods_and_checks": ["Calculated in VASP, in an ideal crystal, at r²SCAN's structures, which began from learned potentials' searches. The other methods are single points. We found no sound measurement for this sort of guest and host, so these values are unchecked."], "members": [{"member": "H", "note": "The guest's element is taken as H₂ gas. Its own record lists a doubt.", "r²SCAN": -0.47, "r²SCAN+rVV10": -0.51, "PBEsol": -0.69, "RPBE": -0.28}, {"member": "He", "note": "The guest's element is taken as He gas. Its own record lists a doubt.", "r²SCAN": 4.32, "r²SCAN+rVV10": 4.34, "PBEsol": 4.08, "RPBE": 4.32}, {"member": "B", "note": "The guest's element is taken as α-rhombohedral B. Its own record lists a doubt.", "r²SCAN": -0.86, "r²SCAN+rVV10": -0.84, "PBEsol": -1.0, "RPBE": -0.86}, {"member": "C", "note": "The guest's element is taken as diamond, which is not its standard state. Its own record lists a doubt.", "r²SCAN": -0.38, "r²SCAN+rVV10": -0.36, "PBEsol": -0.57, "RPBE": -0.39}, {"member": "N", "note": "The guest's element is taken as N₂ gas. Its own record lists a doubt.", "r²SCAN": -0.27, "r²SCAN+rVV10": -0.39, "RPBE": 0.17}, {"member": "O", "note": "The guest's element is taken as O₂ gas. Its own record lists a doubt.", "r²SCAN": -0.41, "r²SCAN+rVV10": -0.5, "PBEsol": -0.4, "RPBE": 0.02}, {"member": "F", "note": "The guest's element is taken as F₂ gas. Its own record lists a doubt.", "r²SCAN+rVV10": 0.73, "PBEsol": 1.04, "RPBE": 1.07}, {"member": "P", "note": "The guest's element is taken as P₂ gas, which is not its standard state. Its own record lists a doubt.", "PBEsol": -1.03, "RPBE": -0.43}, {"member": "S", "note": "The guest's element is taken as S₂ gas, which is not its standard state. Its own record lists a doubt.", "r²SCAN+rVV10": 0.53, "PBEsol": 0.01, "RPBE": 0.69}, {"member": "Cl", "note": "The guest's element is taken as Cl₂ gas. Its own record lists a doubt.", "r²SCAN": 4.11, "r²SCAN+rVV10": 4.0, "PBEsol": 3.56, "RPBE": 4.14}, {"member": "Ar", "note": "The guest's element is taken as Ar gas. Its own record lists a doubt.", "r²SCAN": 10.87, "r²SCAN+rVV10": 10.81, "PBEsol": 10.12, "RPBE": 10.58}, {"member": "Br", "note": "The guest's element is taken as Br₂ gas, which is not its standard state. Its own record lists a doubt.", "r²SCAN": 5.79, "r²SCAN+rVV10": 5.7, "PBEsol": 5.06, "RPBE": 5.53}, {"member": "I", "note": "The guest's element is taken as I₂ gas, which is not its standard state. In its lowest form the guest has taken a host atom's site, and pushed that atom out. In the lowest interstitial at least one of the host's atoms has left its own site, which may take a high barrier. The values assume that such an atom stays near, though it may go off altogether and leave the guest with a vacancy. By the quicker settings, the guest in the undisturbed crystal lies about 1.2 eV higher, and would have a higher solution energy, a stronger binding to vacancies and perhaps a lower barrier, by up to that much. Its own record lists a doubt.", "r²SCAN": 6.5, "r²SCAN+rVV10": 6.36, "PBEsol": 5.78, "RPBE": 6.07}]}, {"quantity": "the static migration barrier in the easiest direction, in eV", "methods_and_checks": [{"for": ["H"], "about": "Calculated in VASP, in an ideal crystal, at r²SCAN's structures, which began from learned potentials' searches. The other methods are single points. A check against measurements of hydrogen in compounds had too few cases for a verdict."}, {"for": ["He", "F", "P", "S", "Cl", "Ar", "Br", "I"], "about": "Calculated in VASP, in an ideal crystal, at r²SCAN's structures, which began from learned potentials' searches. The other methods are single points. We found no sound measurement for this sort of guest and host, so these values are unchecked."}, {"for": ["B", "C", "N", "O"], "about": "Calculated in VASP, in an ideal crystal, at r²SCAN's structures, which began from learned potentials' searches. The other methods are single points. A check against measurements of B, C, N or O in compounds had too few cases for a verdict."}], "members": [{"member": "H", "note": "Its own record lists a doubt.", "r²SCAN": 1.15, "r²SCAN+rVV10": 1.17, "PBEsol": 1.19, "RPBE": 1.05}, {"member": "He", "note": "With vacancies in equilibrium, r²SCAN has at most about 10^-4 of the guests as interstitials at 400 °C. Its own record lists a doubt.", "r²SCAN": 0.69, "r²SCAN+rVV10": 0.7}, {"member": "B", "note": "Its own record lists a doubt.", "r²SCAN": 2.51, "r²SCAN+rVV10": 2.54, "PBEsol": 2.58, "RPBE": 2.31}, {"member": "C", "note": "Its own record lists a doubt.", "r²SCAN": 2.86, "r²SCAN+rVV10": 2.88, "PBEsol": 2.99, "RPBE": 2.68}, {"member": "N", "note": "Its own record lists a doubt.", "r²SCAN": 2.32, "r²SCAN+rVV10": 2.36, "PBEsol": 2.5, "RPBE": 2.08}, {"member": "O", "note": "Its own record lists a doubt.", "r²SCAN": 0.87, "r²SCAN+rVV10": 0.89, "PBEsol": 0.89, "RPBE": 0.71}, {"member": "F", "note": "With vacancies in equilibrium, r²SCAN has at most about 10^-7 of the guests as interstitials at 400 °C. Its own record lists a doubt.", "r²SCAN": 0.5, "r²SCAN+rVV10": 0.49, "PBEsol": 0.36, "RPBE": 0.37}, {"member": "P", "note": "With vacancies in equilibrium, r²SCAN has at most about 10^-13 of the guests as interstitials at 400 °C. Its own record lists a doubt.", "r²SCAN": 1.74, "r²SCAN+rVV10": 1.75, "PBEsol": 1.86, "RPBE": 1.62}, {"member": "S", "note": "With vacancies in equilibrium, r²SCAN has at most about 10^-9 of the guests as interstitials at 400 °C. Its own record lists a doubt.", "r²SCAN": 1.76, "r²SCAN+rVV10": 1.78, "PBEsol": 1.89, "RPBE": 1.61}, {"member": "Cl", "note": "With vacancies in equilibrium, r²SCAN has at most about 10^-14 of the guests as interstitials at 400 °C. Its own record lists a doubt.", "r²SCAN": 1.17, "r²SCAN+rVV10": 1.19, "PBEsol": 1.35, "RPBE": 0.98}, {"member": "Ar", "note": "With vacancies in equilibrium, r²SCAN has at most about 10^-24 of the guests as interstitials at 400 °C. Its own record lists a doubt.", "r²SCAN": 0.5, "r²SCAN+rVV10": 0.52, "PBEsol": 0.66, "RPBE": 0.33}, {"member": "Br", "note": "With vacancies in equilibrium, r²SCAN has at most about 10^-23 of the guests as interstitials at 400 °C. Its own record lists a doubt.", "r²SCAN": 0.76, "r²SCAN+rVV10": 0.79, "PBEsol": 0.96, "RPBE": 0.63}, {"member": "I", "note": "In its lowest form the guest has taken a host atom's site, and pushed that atom out. In the lowest interstitial at least one of the host's atoms has left its own site, which may take a high barrier. The values assume that such an atom stays near, though it may go off altogether and leave the guest with a vacancy. By the quicker settings, the guest in the undisturbed crystal lies about 1.2 eV higher, and would have a higher solution energy, a stronger binding to vacancies and perhaps a lower barrier, by up to that much. With vacancies in equilibrium, r²SCAN has at most about 10^-25 of the guests as interstitials at 400 °C. Its own record lists a doubt.", "r²SCAN": 1.34, "r²SCAN+rVV10": 1.35, "PBEsol": 1.1, "RPBE": 1.17}]}, {"quantity": "log₁₀ of a lone interstitial's diffusivity in m²/s, in the fastest direction at 400 °C, by transition-state theory with the guest's own vibrations", "methods_and_checks": [{"for": ["H"], "about": "Calculated in VASP, in an ideal crystal, at r²SCAN's structures, which began from learned potentials' searches. The other methods are single points. A check against measurements of hydrogen in compounds had too few cases for a verdict."}, {"for": ["He", "F", "P", "S", "Cl", "Ar", "Br", "I"], "about": "Calculated in VASP, in an ideal crystal, at r²SCAN's structures, which began from learned potentials' searches. The other methods are single points. We found no sound measurement for this sort of guest and host, so these values are unchecked."}, {"for": ["B", "C", "N", "O"], "about": "Calculated in VASP, in an ideal crystal, at r²SCAN's structures, which began from learned potentials' searches. The other methods are single points. A check against measurements of B, C, N or O in compounds had too few cases for a verdict."}], "members": [{"member": "H", "note": "Its own record lists a doubt.", "r²SCAN": -14.3, "r²SCAN+rVV10": -14.4, "PBEsol": -14.6, "RPBE": -13.5}, {"member": "He", "note": "With vacancies in equilibrium, r²SCAN has at most about 10^-4 of the guests as interstitials at 400 °C. Its own record lists a doubt.", "r²SCAN": -11.0, "r²SCAN+rVV10": -11.1, "PBEsol": -11.4, "RPBE": -9.8}, {"member": "B", "note": "Its own record lists a doubt.", "r²SCAN": -24.1, "r²SCAN+rVV10": -24.3, "PBEsol": -24.6, "RPBE": -22.6}, {"member": "C", "note": "Its own record lists a doubt.", "r²SCAN": -26.5, "r²SCAN+rVV10": -26.7, "PBEsol": -27.5, "RPBE": -25.2}, {"member": "N", "note": "Its own record lists a doubt.", "r²SCAN": -22.5, "r²SCAN+rVV10": -22.7, "PBEsol": -23.7, "RPBE": -20.6}, {"member": "O", "note": "Its own record lists a doubt.", "r²SCAN": -13.0, "r²SCAN+rVV10": -13.2, "PBEsol": -13.1, "RPBE": -11.8}, {"member": "F", "note": "With vacancies in equilibrium, r²SCAN has at most about 10^-7 of the guests as interstitials at 400 °C. Its own record lists a doubt.", "r²SCAN": -10.1, "r²SCAN+rVV10": -10.1, "PBEsol": -9.2, "RPBE": -9.2}, {"member": "P", "note": "With vacancies in equilibrium, r²SCAN has at most about 10^-13 of the guests as interstitials at 400 °C. Its own record lists a doubt.", "r²SCAN": -18.1, "r²SCAN+rVV10": -18.2, "PBEsol": -18.9, "RPBE": -17.2}, {"member": "S", "note": "With vacancies in equilibrium, r²SCAN has at most about 10^-9 of the guests as interstitials at 400 °C. Its own record lists a doubt.", "r²SCAN": -18.2, "r²SCAN+rVV10": -18.3, "PBEsol": -19.2, "RPBE": -17.1}, {"member": "Cl", "note": "With vacancies in equilibrium, r²SCAN has at most about 10^-14 of the guests as interstitials at 400 °C. Its own record lists a doubt.", "r²SCAN": -15.1, "r²SCAN+rVV10": -15.2, "PBEsol": -16.4, "RPBE": -13.7}, {"member": "Ar", "note": "With vacancies in equilibrium, r²SCAN has at most about 10^-24 of the guests as interstitials at 400 °C. Its own record lists a doubt.", "r²SCAN": -9.9, "PBEsol": -11.1, "RPBE": -8.7}, {"member": "Br", "note": "With vacancies in equilibrium, r²SCAN has at most about 10^-23 of the guests as interstitials at 400 °C. Its own record lists a doubt.", "r²SCAN": -12.3, "r²SCAN+rVV10": -12.5, "PBEsol": -13.6, "RPBE": -11.3}, {"member": "I", "note": "In its lowest form the guest has taken a host atom's site, and pushed that atom out. In the lowest interstitial at least one of the host's atoms has left its own site, which may take a high barrier. The values assume that such an atom stays near, though it may go off altogether and leave the guest with a vacancy. By the quicker settings, the guest in the undisturbed crystal lies about 1.2 eV higher, and would have a higher solution energy, a stronger binding to vacancies and perhaps a lower barrier, by up to that much. With vacancies in equilibrium, r²SCAN has at most about 10^-25 of the guests as interstitials at 400 °C. Its own record lists a doubt.", "r²SCAN": -18.0, "r²SCAN+rVV10": -18.2, "PBEsol": -16.2, "RPBE": -16.8}]}]}